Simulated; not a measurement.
{"formula": "C12H14Br2N2O4Zn", "space_group": "P-1", "property": "relaxed structure and formation energy", "method": {"name": "r²SCAN+rVV10", "program": "dft", "known_error": "On molecular and organic crystals with hydrogen in our tests, none with a Hubbard U, it put 14 formation energies 0.1 eV per atom below their measured enthalpies, and made volumes 5% too small, on average. Its competing phases and elements may have used any of our builds. Put on one zero, their energies agreed within 0.13 meV per atom in nine of ten, but about one magnetic run in fifty ended in another state."}, "notes": ["The hull is built from a list of measured and predicted phases of these elements, in the same method. Most of those were relaxed by a learned potential and then loosely by DFT, which in a few left the potential's cell as it was.", "The formation energy leaves out zero-point energy, which matters with so much hydrogen.", "The cohesive energy is relative to free atoms, and not to free molecules.", "An organic compound can lie far above the hull and still keep, since its bonds change only over high barriers.", "The groups are judged by their atoms' distances, and leave out bonds to metals.", "A label such as N1 counts that element's sites, in the structure's order.", "The formation energy is relative to N₂ molecules, H₂ molecules, hcp Zn, graphite, O₂ molecules and solid Br₂.", "Our list of phases has no other structure of this formula, so none was compared.", "In a crystal of molecules, the gap in r²SCAN+rVV10 was typically 35 to 45% narrower than by G₀W₀ in our tests."], "caution": "Some of these results are doubtful; see the notes after them.", "structure": {"cell": {"a": 7.123, "b": 8.049, "c": 14.244, "alpha": 72.4, "beta": 73.86, "gamma": 81.56}, "sites": [["N", "2i", 0.1173, 0.289, 0.3803], ["N", "2i", 0.2116, 0.6048, 0.0803], ["H", "2i", 0.0366, 0.053, 0.0786], ["H", "2i", 0.1447, 0.3126, 0.5161], ["H", "2i", 0.1186, 0.2351, 0.9708], ["H", "2i", 0.1019, 0.2536, 0.2448], ["H", "2i", 0.1774, 0.6059, 0.9405], ["H", "2i", 0.1957, 0.6598, 0.3983], ["H", "2i", 0.286, 0.0041, 0.5689], ["H", "2i", 0.2334, -0.0538, 0.2855], ["H", "2i", 0.2349, 0.0225, 0.9747], ["H", "2i", 0.2622, 0.6047, 0.2161], ["H", "2i", 0.3949, 0.5404, 0.4475], ["H", "2i", 0.4778, 0.7657, 0.8442], ["H", "2i", 0.4332, 0.2378, 0.867], ["H", "2i", 0.4442, 0.7079, 0.3317], ["Zn", "2i", 0.122, 0.4587, 0.7397], ["C", "2i", 0.17, 0.2237, 0.4694], ["C", "2i", 0.1435, 0.1906, 0.3155], ["C", "2i", 0.1622, 0.1115, 0.0205], ["C", "2i", 0.2476, 0.0553, 0.4966], ["C", "2i", 0.2192, 0.02, 0.3394], ["C", "2i", 0.2694, 0.6467, 0.9774], ["C", "2i", 0.2708, -0.0515, 0.432], ["C", "2i", 0.3169, 0.6471, 0.1342], ["C", "2i", 0.3421, 0.6674, 0.4061], ["C", "2i", 0.4354, 0.7336, 0.9263], ["C", "2i", 0.4516, 0.2223, 0.0197], ["C", "2i", 0.486, 0.7335, 0.0863], ["O", "2i", 0.0506, 0.517, 0.126], ["O", "2i", 0.0444, 0.4551, 0.3579], ["O", "2i", 0.3387, 0.7839, 0.4651], ["O", "2i", 0.2896, 0.1409, 0.0751], ["Br", "2i", 0.1802, 0.1599, 0.7458], ["Br", "2i", 0.3628, 0.6481, 0.7129]], "relaxed_in": "r²SCAN+rVV10", "before_relaxation": {"source": "a measured one from the Crystallography Open Database", "space_group": "P-1", "cell": {"a": 7.178, "b": 8.501, "c": 14.108, "alpha": 78.29, "beta": 76.29, "gamma": 83.32}, "sites": [["N", "2i", 0.1291, 0.3296, 0.3754], ["N", "2i", 0.2147, 0.5947, 0.0782], ["H", "2i", 0.0901, 0.0598, 0.0771], ["H", "2i", 0.1377, 0.3511, 0.5112], ["H", "2i", 0.1396, 0.2162, 0.998], ["H", "2i", 0.1438, 0.2639, 0.2476], ["H", "2i", 0.1631, 0.6115, 0.945], ["H", "2i", 0.2321, 0.7306, 0.3909], ["H", "2i", 0.2384, 0.0909, 0.5618], ["H", "2i", 0.2452, 0.001, 0.2928], ["H", "2i", 0.2457, 0.0498, 0.9792], ["H", "2i", 0.3088, 0.6014, 0.1969], ["H", "2i", 0.3987, 0.6492, 0.4425], ["H", "2i", 0.4152, 0.7593, 0.8611], ["H", "2i", 0.4319, 0.2518, 0.8826], ["H", "2i", 0.4414, 0.7856, 0.3487], ["Zn", "2i", 0.0975, 0.4448, 0.7455], ["C", "2i", 0.159, 0.279, 0.4676], ["C", "2i", 0.1628, 0.2269, 0.3115], ["C", "2i", 0.1911, 0.1145, 0.0288], ["C", "2i", 0.2196, 0.1244, 0.4975], ["C", "2i", 0.2238, 0.0706, 0.338], ["C", "2i", 0.2455, 0.6404, 0.9795], ["C", "2i", 0.2542, 0.0152, 0.4333], ["C", "2i", 0.3322, 0.6343, 0.1284], ["C", "2i", 0.3486, 0.7483, 0.408], ["C", "2i", 0.3955, 0.7283, 0.9296], ["C", "2i", 0.4793, 0.227, 0.0205], ["C", "2i", 0.4867, 0.7225, 0.0813], ["O", "2i", 0.0646, 0.5056, 0.1244], ["O", "2i", 0.073, 0.4867, 0.3494], ["O", "2i", 0.3102, 0.8644, 0.4695], ["O", "2i", 0.3337, 0.1401, 0.0755], ["Br", "2i", 0.1355, 0.1619, 0.7639], ["Br", "2i", 0.3591, 0.6026, 0.7036]]}}, "values": {"formation_energy_eV_per_atom": -0.248, "energy_above_hull_meV_per_atom": 327, "cohesive_energy_eV_per_atom": 4.56, "band_gap_eV": 3.29, "gap_is_direct": true, "least_direct_gap_eV": 3.29, "density_g_per_cm3": 2.12, "volume_Å3_per_atom": 10.66, "magnetic_order": "none", "covalent_groups_of_non_metals_per_formula_unit": {"C6H7NO2": 2}, "dimensions_of_bonding": 0, "is_polar": false, "nearest_neighbours_Å": {"H–C": 1.08, "C–O": 1.33, "N–O": 1.34, "Zn–O": 1.98, "Zn–Br": 2.34}, "neighbours": {"N1 and N2": "1 O at 1.34 Å and 2 C at 1.35 to 1.36 Å", "H1, H2, H3, H4, H5, H6, H7, H8, H9, H10, H11, H12, H13 and H14": "1 C at 1.08 to 1.09 Å", "Zn": "2 O at 1.98 and 2.01 Å (105° apart) and 2 Br at 2.34 and 2.36 Å [ZnO₂Br₂ tetrahedron, angles 101 to 125°]", "C1, C2, C6 and C8": "1 H at 1.08 Å, 1 N at 1.35 to 1.36 Å and 1 C at 1.37 to 1.38 Å (N–C–C 120 to 121°)", "C3 and C9": "3 H at 1.09 Å and 1 O at 1.43 Å", "C4, C5, C10 and C12": "1 H at 1.08 Å and 2 C at 1.37 to 1.40 Å (C–C–C 119 to 120°)", "C7 and C11": "1 O at 1.33 to 1.34 Å and 2 C at 1.40 Å", "O1 and O2": "1 N at 1.34 Å and 1 Zn at 1.98 to 2.01 Å (N–O–Zn 121 to 122°)", "O3 and O4": "2 C at 1.33 to 1.43 Å (117 to 118° apart)", "Br1 and Br2": "1 Zn at 2.34 to 2.36 Å"}, "lowest_mixture_of_other_formulas": [{"formula": "NH4Br", "space_group": "P-43m", "share_of_atoms": 0.343, "formation_energy_eV_per_atom": -0.6, "structure_is_from": "the Materials Project"}, {"formula": "C", "share_of_atoms": 0.343}, {"formula": "H2O", "space_group": "R-3", "share_of_atoms": 0.257, "formation_energy_eV_per_atom": -1.067, "structure_is_from": "the Materials Project"}, {"formula": "ZnO", "space_group": "P6_3mc", "share_of_atoms": 0.057, "formation_energy_eV_per_atom": -1.665, "structure_is_from": "the Materials Project"}], "energy_above_that_mixture_meV_per_atom": 327}, "measured": ["The calculation began from the structure of COD 2207268 (Shi et al., Acta Crystallographica E, 2005, doi:10.1107/S1600536805031922)."], "notes_on_the_results": {"notes": ["DFT reaches this structure both by itself and after a learned potential has taken the relaxation's first steps. No distortion of lower symmetry was looked for, except any that an order of spins or orbitals brings, so the crystal may be unstable against one.", "The crystal's relaxation moved far from the starting structure.", "Its volume ends 9% smaller than in the measured structure from which it began. The calculation leaves out thermal and zero-point expansion.", "The strongest bonds, judged by their lengths, form separate ZnC₁₂O₄N₂H₁₄Br₂ groups, and the shortest contact between those is H–H at 2.30 Å. Between atoms other than H it is C–O at 3.24 Å.", "No moments survive from a start with parallel spins.", "The band gap is direct, at Γ. The valence bands are as high at the zone-boundary point k = (0, 0, 0.5), to within 0.01 eV. Here k is in the reciprocal axes of the conventional cell."]}, "run_times": {"relaxation_and_ground_state": ["The learned potential PET-MAD, first guess at the structure, which DFT may not use (70 atoms): 65 s on 4 vCPUs (AMD EPYC).", "r²SCAN+rVV10 single point, 2 runs (70 atoms, 18 k-points, spin-polarised): 22 to 24 s each on 16 vCPUs (Intel Xeon).", "r²SCAN+rVV10 relaxation, 5 runs (70 atoms): from 8 s (12 k-points, 2 steps) to 79 s (18 k-points, 19 steps) on 16 vCPUs, summing to 2.7 min.", "r²SCAN+rVV10 single point with band energies, 2 runs (70 atoms, 18 k-points): 12 s (bands at 37 k-points) and 95 s (bands at 95 k-points) on 16 vCPUs.", "Together these used 88 vCPU-minutes."]}}